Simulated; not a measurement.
{"formula": "CuInSe2", "space_group": "P-4m2", "property": "electric field gradients and quadrupole couplings", "method": {"name": "r²SCAN+rVV10", "program": "dft", "known_error": "In our tests on 74 crystals, 83 quadrupole couplings of various elements lay typically 10% from the measured ones, and within 25% four times in five, though small ones can be far off."}, "notes": ["The gradients are for atoms at rest. Vzz is the tensor's principal value of largest size. A coupling is the size of eQVzz/h, for the isotope's tabulated quadrupole moment Q (Stone, IAEA, INDC(NDS)-0833, 2021).", "Spin–orbit coupling is left out, which can move the gradients at and beside In. In our tests it moved some heavy elements' by next to nothing, and Bi's in Bi₂Se₃ by over half.", "The remaining notes are on the crystal's structure and ground state.", "r²SCAN+rVV10 puts Cu's and Ag's filled d levels too high, so such a compound's gap is typically 0.6 to 1.1 eV too narrow, and can close."], "caution": "Some of these results are doubtful; see the notes after them.", "structure": {"cell": {"a": 4.104, "c": 5.751}, "sites": [["Cu", "1a", 0, 0, 0], ["In", "1c", 0.5, 0.5, 0.5], ["Se", "2g", 0, 0.5, 0.2197]], "relaxed_in": "r²SCAN+rVV10", "starting_structure": "a calculated one from the Alexandria database"}, "values": {"sites": {"Cu": {"Vzz_1e21_V_per_m2": -0.51, "asymmetry": 0.0, "Vzz_axis": "along c", "isotope": "63Cu", "quadrupole_coupling_size_MHz": 2.72, "highest_NQR_line_MHz": 1.36}, "In": {"Vzz_1e21_V_per_m2": -0.71, "asymmetry": 0.0, "isotope": "115In", "quadrupole_coupling_size_MHz": 13.3, "highest_NQR_line_MHz": 2.22}, "Se": {"Vzz_1e21_V_per_m2": -15.1, "asymmetry": 0.51}}}, "ground_state": {"method": "r²SCAN+rVV10", "program": "dft", "energy_above_hull_meV_per_atom": 0, "magnetic_order": "none"}, "notes_on_the_results": {"notes": ["By Löwdin's projections, Cu's d orbitals hold 9.83 electrons, and dxy + dx²−y² − (dxz + dyz)/2 − dz² is −0.03, with z along the axis of Vzz. These counts move charge from anions to cations, so they compare only between sites with like neighbours, and to about 0.03 electron. A positive imbalance makes Vzz more positive, but uneven p orbitals, which aren't counted, often outweigh it.", "At In and Se, a coarser mesh of k-points may change the gradient by up to a quarter, or by 0.04 × 10²¹ V/m² where it is small."]}, "run_times": {"this_property": ["r²SCAN+rVV10 single point with electric field gradients, 2 runs (4 atoms): 13 s (3,920 k-points) and 19 s (10,108 k-points) on 16 vCPUs (AMD EPYC).", "r²SCAN+rVV10 single point (4 atoms, 2,048 k-points): 38 s on 4 vCPUs (Intel Xeon).", "Together these used 11 vCPU-minutes."]}}